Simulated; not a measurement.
{"formula": "ZrCuSiAs", "space_group": "P4/nmm", "property": "dilute substitutional solute", "of": {"solute": "Ga"}, "method": {"name": "r²SCAN supercell, relaxed in a fixed cell and corrected for its strain", "program": "dft", "known_error": "In pure non-magnetic metals, plain r²SCAN missed 22 measured heats of solution by 0.13 eV on average and up to 0.5, 32 changes of volume by 0.6 Å³ and up to 3.8, with transition metals' the worst, and 18 bindings with a vacancy by 0.07 eV and up to 0.2, and all three heats at saturation were 0.3 to 0.7 eV too high; no compound was checked."}, "notes": ["One atom of Ga took the place of one of Si or As or Cu or Zr in a supercell of 64 atoms that repeats every 10.3 Å, and the atoms were relaxed in the fixed cell. Each of four unlike sites was calculated."], "structure": {"origin_choice": 2, "cell": {"a": 3.65, "c": 9.707}, "sites": [["Zr", "2c", 0.25, 0.25, 0.2785], ["Cu", "2a", 0.75, 0.25, 0], ["Si", "2b", 0.75, 0.25, 0.5], ["As", "2c", 0.25, 0.25, 0.8245]], "relaxed_in": "r²SCAN", "starting_structure": "a calculated one from the Materials Project"}, "values": {"replaces": "Si", "heat_of_solution_from_its_element_eV": 0.18, "chemical_potential_of_the_replaced_atom_for_that_heat_from_its_element_eV": 0.0, "heat_of_solution_at_saturation_eV": 0.73, "change_of_volume_Å3_per_solute_atom": 1.5}, "ground_state": {"method": "r²SCAN", "program": "dft", "energy_above_hull_meV_per_atom": 14, "magnetic_order": "none"}, "notes_on_the_results": {"notes": ["Its heat of solution on Si is 0.18 eV, counted from α-Ga (space group Cmce). That is for the growth of the host that favours the solute most, with a chemical potential, counted from the element at 0 K, of 0.00 eV for Si, in equilibrium with elemental Si. The heat would be 0.80 eV on As, 1.39 eV on Cu and 2.21 eV on Zr, in the growth that favours each. So those differences needn't be site preferences. The Ga prefers the site of Si to that of As by 0.73 eV where the host is grown poorest in Si or Cu or Zr, and the site of Si to that of As by 0.62 eV where it is poorest in As. At saturation the heat on Si is 0.73 eV, with chemical potentials, counted from the elements at 0 K, of −0.55 eV for Ga and 0.00 eV for Si, in equilibrium with elemental Si, solid ZrAs from the Materials Project, solid Cu₄Si from our own calculations, solid GaAs from the Materials Project and solid ZrCu₄Si₂ from Alexandria. That heat depends on how stable solid Cu₄Si and solid ZrCu₄Si₂ really are, for which only a predicted structure was used. The higher the heat at saturation, the less dissolves.", "With the Ga on Si, relaxing moves the nearest atoms: 4 Si by 0.01 Å outwards; 4 Zr by 0.04 Å outwards. The Ga stays on the site, and as nearest neighbours has 4 Si at 2.59 Å and 4 Zr at 2.86 Å. By the cell's stress and the host's bulk modulus, each atom of Ga would swell the crystal by 1.5 Å³, or 9% of a mean atom's volume. This state has no moments, and no run started with one on the solute.", "On As the Ga would change the volume by −1.5 Å³, and has 4 Cu at 2.49 Å and 4 Zr at 2.77 Å. On Cu it would change the volume by +5.0 Å³, and has 4 As at 2.56 Å and 4 Cu at 2.57 Å. On Zr it would change the volume by +2.6 Å³, and has 4 Si at 2.58 Å, 4 As at 2.94 Å and 4 Cu at 3.67 Å.", "No site between the atoms was calculated. Each cell was relaxed again after the Ga had been pushed 0.3 Å off its place, so that no symmetry could hold it. That gained no more than 0.02 eV. A lower form may still have been missed. Zero-point motion and the entropy of vibrations are left out."]}, "run_times": {"this_property": ["Choice of a supercell: 3 s on 16 vCPUs (Intel Xeon).", "r²SCAN single point, 3 runs (8 atoms, 1,176 k-points): 28 to 33 s each on 4 vCPUs (Intel Xeon), summing to 94 s.", "r²SCAN single point, 8 runs (64 atoms): from 26 s (16 k-points, spin-polarised) to 3.8 min (147 k-points) on 16 vCPUs, summing to 12 min.", "r²SCAN relaxation in a fixed cell, 12 runs (64 atoms, 16 k-points): from 16 s to 62 s (both of those: 4 steps) on 16 vCPUs, summing to 6.7 min.", "Together these used 5.2 vCPU-hours.", "Its runs, timed or not, include those on the perfect crystal, but not any shared ones behind its elements' energies and its competing phases."]}}